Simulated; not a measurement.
{"formula": "Zn2SnSe4", "space_group": "I-42m", "property": "effective masses", "method": {"name": "r²SCAN+rVV10 without spin–orbit coupling or phonons, as the bare bands' conductivity masses, averaged over each edge's carriers at 300 K", "program": "The DFT code and BoltzTraP2 26.3.1", "known_error": "In our tests against HSE06 with spin–orbit coupling, r²SCAN's mean masses were 8% off for the electrons of 12 semiconductors and 13% off for the holes of nine, which were mostly too light."}, "notes": ["A carrier's mass is the harmonic mean over directions.", "The distance to the next band is the least at one k-point, among the states within 0.1 eV of the edge.", "Spin–orbit coupling on its heavy atoms can change the masses markedly.", "The remaining notes are on the crystal's structure and ground state.", "The gap in r²SCAN+rVV10 is typically 20 to 30% too narrow, by our tests.", "With spin–orbit coupling a gap in r²SCAN+rVV10 is usually too narrow, so it needn't be nearer the real one than the gap without."], "values": {"electron_mass_mₑ": 0.2, "electron_masses_by_direction_mₑ": {"in the ab plane": 0.18, "along c": 0.26}, "electron_density_of_states_mass_mₑ": 0.19, "effective_density_of_conduction_states_at_300_K_per_cm3": 2e+18, "conduction_bottom_at": "Γ", "distance_to_the_next_conduction_band_eV": 1.34, "hole_mass_mₑ": 0.75, "hole_density_of_states_mass_mₑ": 1.5, "effective_density_of_valence_states_at_300_K_per_cm3": 4.7e+19, "valence_top_at": "Γ", "distance_to_the_next_valence_band_eV": 0.0}, "structure": {"cell": {"a": 5.627, "c": 11.143}, "sites": [["Zn", "4d", 0, 0.5, 0.25], ["Sn", "2a", 0, 0, 0], ["Se", "8i", 0.229, 0.229, 0.378]], "relaxed_in": "r²SCAN+rVV10", "starting_structure": "a calculated one, made by putting other elements into a structure from the Materials Project or the Crystallography Open Database and relaxing it with the learned potential PET-OMat"}, "ground_state": {"method": "r²SCAN+rVV10", "program": "dft", "energy_above_hull_meV_per_atom": 25, "magnetic_order": "none"}, "run_times": {"this_property": ["r²SCAN+rVV10 single point with band energies (7 atoms, 75 k-points, bands at 38 k-points): 14 s on 4 vCPUs (AMD EPYC).", "r²SCAN+rVV10 single point with band energies, 5 runs (7 atoms, 75 k-points): from 13 s (bands at 173 k-points) to 18 s (bands at 320 k-points) on 16 vCPUs (AMD EPYC), summing to 75 s.", "BoltzTraP2, band interpolation and Boltzmann transport (7 atoms, 4 bands, 690 irreducible k-points): 17 s on 4 vCPUs (Intel Xeon).", "Together these used 22 vCPU-minutes."]}}